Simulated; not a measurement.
{"material": "Ti₅Sn₃ on InGaP₂(001)", "family": "metallic compounds on III–V and II–VI semiconductors", "design": {"semiconductor": "InGaP2", "face": "(001)", "contact": "Ti5Sn3"}, "name": "Ti₅Sn₃ on InGaP₂(001)", "semiconductor": "InGaP2", "semiconductor_face": "(001)", "contact": "Ti5Sn3", "contact_structure": "relaxed from COD 1541129", "contact_space_group": "P6_3/mcm", "spin": "none, so any magnetic order is left out", "terminating_element": null, "segregated_element": null, "method": "Periodic cells of alternating semiconductor and contact, each with two interfaces and its own orientation of the contact, which takes the strain. The learned potential PET-MAD chose each cell's endings and arrangement. Our DFT code then relaxed all but the semiconductor's middle in r²SCAN (PAW, 480 eV). A barrier joins r²SCAN's Fermi level to the bulk's HSE06 band edges through the electrostatic potential in that middle, with spin–orbit coupling in the valence edge. It and the interface energy are means of the cell's two interfaces. The interface energy is against the bulk semiconductor and the strained contact, whose strain energy is the learned potential's, at the chemical potentials given, which are in the middle of any range that is left free, and against the pure element for any added atoms. That with no reservoir has each cell at the potentials that favour it least, of those that the two crystals allow with the difference between the two mixed elements held as given. A relaxation has settled once its forces are under 0.12 eV/Å and the next step promises under 0.03 eV, or once they are under 0.35 eV/Å and two steps have gained under 0.03 eV.", "check_against_measurements": {"summary": "This method failed its comparison with measurements on such contacts. Against 47 published barriers of cleanly laid contacts on III–V crystals, nearly all pure metals and two on an antimony-covered face, it was 0.30 eV off (root mean square), and 0.19 eV too low on average. The difference between two contacts on one crystal was 0.22 eV off, which is worse than the 0.17 eV of predicting none, though the difference between two semiconductors under one metal did beat that. These compounds, the ordered alloys and interface energies are unchecked. So these values are this method's, and aren't known to be a real contact's.", "properties": {}}, "notes": ["every interface is clean and at 0 K; the search lets the outer 3 to 4 Å of each crystal mix, which for a reactive metal can take up most or all of the contact, as that may be only 11 Å thick", "the search is short and can miss the lowest arrangement, and the barriers have no image lowering or band bending", "the k-mesh is shifted to leave out the zone's centre, so states at a band's very edge aren't sampled; a negative barrier means that the Fermi level lies in the band, and its size is rough", "VASP supplied the band edges' small steps from the k-mesh to the true extrema, and the spin–orbit shift", "the two mixed elements' chemical potentials differ as the energies of formation of InP and GaP do, or as nearly as the contact allows", "InGaP₂ is an ordered crystal, which stands for the alloy with equal parts"], "caution": "Some of these results are doubtful; see the notes after them.", "electron_barrier_eV": 0.9, "hole_barrier_eV": 0.83, "hse06_band_gap_eV": 1.73, "interface_energy_J_per_m2": -0.66, "interface_energy_with_no_reservoir_J_per_m2": -0.0, "values_are": "means over the cells", "cells_without_a_result": 0, "barrier_standard_error_eV": 0.2, "barrier_standard_error_is": "from the difference between a cell's two interfaces", "chemical_potentials_against_the_elements_eV": {"In": -0.35, "Ga": -0.64, "P": -0.35, "Ti": -0.36, "Sn": -0.59}, "cells": [{"contact_face": "(10-10)", "contact_strains_percent": [5.6, 4.3], "area_angstrom2": 96.1, "formula": "Ga24In24P55Sn16Ti42", "electron_barrier_eV": 0.9, "hole_barrier_eV": 0.83, "interface_energy_J_per_m2": -0.66, "rough_electron_barriers_at_the_semiconductors_upper_and_lower_faces_from_the_field_in_its_middle_eV": [0.71, 1.1], "k_mesh": [6, 2, 1], "largest_force_eV_per_angstrom": 0.066, "relaxation_settled": true, "thickest_mixed_layer_angstrom": 2.8, "contact_atoms": 58, "contact_atoms_over_3.6_angstrom_from_the_semiconductors": 12, "structure_from_the_learned_potential": {"lattice_angstrom": [[4.002, 4.002, 0.0], [-12.006, 12.006, 0.0], [4.283, -3.415, 35.442]], "species": ["Sn", "Sn", "Ti", "P", "Ti", "Sn", "Ti", "Sn", "Ti", "P", "Ti", "Ti", "Ti", "Ti", "P", "Ti", "Ti", "Ti", "Ti", "P", "P", "P", "P", "In", "In", "In", "In", "In", "In", "P", "P", "P", "P", "P", "P", "Ga", "Ga", "Ga", "Ga", "Ga", "Ga", "P", "P", "P", "P", "P", "P", "In", "In", "In", "In", "In", "In", "P", "P", "P", "P", "P", "P", "Ga", "Ga", "Ga", "Ga", "Ga", "Ga", "P", "P", "P", "P", "P", "P", "In", "In", "In", "In", "In", "In", "P", "P", "P", "P", "P", "P", "Ga", "Ga", "Ga", "Ga", "Ga", "Ga", "P", "P", "P", "P", "P", "P", "In", "In", "In", "In", "In", "In", "P", "P", "P", "P", "P", "P", "Ga", "Ga", "Ga", "Ga", "Ga", "Ga", "Ti", "P", "Ti", "Ti", "P", "P", "P", "Ti", "Ti", "Ti", "Ti", "Ti", "Ti", "Ti", "P", "Ti", "Ti", "P", "Sn", "Sn", "Sn", "Ti", "Sn", "Ti", "Ti", "Ti", "Ti", "Ti", "Ti", "Ti", "Ti", "Ti", "Sn", "Sn", "Sn", "Sn", "Sn", "Sn", "Sn", "Sn", "Ti", "Ti", "Ti", "Ti", "Ti", "Ti", "Ti", "Ti"], "cartesian_positions_angstrom": [[-7.34, 11.282, -14.665], [-4.7, 4.908, -14.65], [-9.599, 13.305, -14.358], [-4.005, 10.11, -14.663], [-8.5, 8.463, -14.557], [-1.402, 5.589, -14.414], [-3.491, 7.741, -14.523], [-10.604, 10.504, -14.441], [-2.642, 2.743, -14.264], [-0.194, 1.823, -14.122], [3.206, 3.575, -12.982], [-6.237, 6.657, -13.023], [-5.754, 9.64, -13.016], [-0.537, 3.7, -12.607], [-8.793, 13.193, -12.039], [-1.412, 7.606, -12.263], [-6.379, 12.61, -12.27], [-3.409, 5.701, -12.263], [-8.609, 10.745, -12.232], [-7.798, 8.401, -12.182], [-4.144, 8.001, -12.151], [-2.882, 3.367, -11.848], [1.5, 3.928, -11.287], [-1.918, 9.54, -10.073], [-6.066, 10.633, -10.033], [-9.954, 13.888, -9.812], [1.908, 5.956, -9.817], [-1.9, 6.245, -9.829], [-10.05, 9.913, -9.809], [-3.984, 10.036, -8.545], [-0.026, 1.946, -8.334], [-4.002, 5.982, -8.38], [-7.96, 10.06, -8.35], [-7.997, 14.011, -8.217], [-0.013, 6.012, -8.194], [-7.936, 7.994, -7.114], [-7.982, 11.981, -6.965], [-4.011, 4.056, -6.972], [-4.041, 8.049, -7.132], [-0.024, -0.001, -6.96], [-0.008, 3.969, -6.997], [-5.938, 12.001, -5.732], [-10.007, 12.01, -5.693], [-2.05, 8.019, -5.738], [-5.985, 8.006, -5.74], [1.981, 3.994, -5.687], [-2.0, 3.995, -5.697], [-6.003, 10.005, -4.164], [-10.005, 10.005, -4.164], [-2.001, 6.003, -4.164], [-6.003, 6.003, -4.164], [-10.005, 14.007, -4.164], [-2.001, 2.001, -4.164], [-4.002, 10.005, -2.616], [-8.004, 10.005, -2.616], [0.0, 6.003, -2.616], [-4.002, 6.003, -2.616], [-8.004, 14.007, -2.616], [0.0, 2.001, -2.616], [-8.004, 8.004, -1.308], [-8.004, 12.006, -1.308], [-4.002, 4.002, -1.308], [-4.002, 8.004, -1.308], [0.0, 0.0, -1.308], [0.0, 4.002, -1.308], [-6.003, 12.006, 0.0], [-10.005, 12.006, 0.0], [-2.001, 8.004, 0.0], [-6.003, 8.004, 0.0], [2.001, 4.002, 0.0], [-2.001, 4.002, 0.0], [-6.003, 10.005, 1.549], [-10.005, 10.005, 1.549], [-2.001, 6.003, 1.549], [-6.003, 6.003, 1.549], [-10.005, 14.007, 1.549], [-2.001, 2.001, 1.549], [-4.002, 10.005, 3.098], [-8.004, 10.005, 3.098], [0.0, 6.003, 3.098], [-4.002, 6.003, 3.098], [-8.004, 14.007, 3.098], [0.0, 2.001, 3.098], [-8.004, 8.004, 4.406], [-8.004, 12.006, 4.406], [-4.002, 4.002, 4.406], [-4.002, 8.004, 4.406], [0.0, 0.0, 4.406], [0.0, 4.002, 4.406], [-5.986, 12.012, 5.752], [-10.009, 11.935, 5.687], [-1.996, 8.025, 5.742], [-5.999, 7.955, 5.691], [1.981, 3.993, 5.716], [-1.998, 4.065, 5.719], [1.912, 1.92, 7.191], [1.974, 6.046, 7.21], [-5.907, 9.936, 7.213], [-2.03, 10.016, 7.315], [-1.93, 6.052, 7.326], [-10.022, 10.022, 7.351], [-7.878, 9.926, 8.78], [-0.071, 1.905, 8.771], [-8.145, 13.985, 8.805], [-4.005, 6.156, 8.823], [0.081, 6.088, 8.909], [-4.019, 9.94, 8.972], [-7.213, 11.956, 9.74], [-4.687, 12.018, 9.92], [-3.463, 4.281, 10.064], [0.343, 3.905, 10.044], [3.117, 4.054, 10.135], [-3.9, 7.956, 10.394], [-8.744, 13.497, 11.248], [-9.691, 11.229, 11.491], [-7.594, 9.907, 11.651], [0.366, 6.336, 11.704], [-6.165, 7.764, 11.71], [-2.064, 6.724, 11.773], [-1.196, 1.788, 11.922], [-4.354, 10.237, 11.938], [-6.176, 12.785, 11.973], [-1.591, 4.295, 12.007], [-1.59, 9.16, 12.119], [1.597, 3.488, 12.397], [-11.573, 11.837, 12.803], [-4.146, 7.384, 13.078], [-3.055, 9.379, 13.982], [-8.365, 13.055, 13.997], [-7.262, 7.968, 13.98], [1.26, 1.692, 14.148], [-6.231, 10.889, 14.092], [-3.417, 4.46, 14.06], [-9.457, 10.2, 14.236], [-1.182, 2.245, 14.222], [0.118, 4.939, 14.228], [-1.846, 7.028, 14.22], [1.781, 3.321, 15.834], [-4.629, 9.204, 15.796], [-10.978, 11.932, 15.919], [-5.184, 5.966, 15.623], [-5.77, 12.513, 16.504], [0.271, 6.702, 16.397], [-7.815, 10.562, 16.505], [-1.709, 4.65, 16.407], [-8.446, 13.367, 16.868], [-2.618, 7.423, 16.792], [-0.867, 1.855, 16.854], [-7.054, 7.777, 16.798], [0.535, 4.438, 18.176], [-5.637, 10.379, 18.356], [-9.939, 10.73, 18.438], [-4.023, 4.894, 18.119], [1.365, 1.601, 18.617], [-4.85, 7.616, 18.589], [3.307, 3.647, 18.622], [-2.822, 9.603, 18.586], [-2.052, 3.09, 19.103], [-8.082, 8.769, 19.439], [-7.513, 12.245, 19.56], [-1.441, 6.242, 19.124]]}, "structure_relaxed_in_r2scan": {"lattice_angstrom": [[4.002, 4.002, 0.0], [-12.006, 12.006, 0.0], [4.285, -3.426, 35.404]], "species": ["Sn", "Sn", "Ti", "P", "Ti", "Sn", "Ti", "Sn", "Ti", "P", "Ti", "Ti", "Ti", "Ti", "P", "Ti", "Ti", "Ti", "Ti", "P", "P", "P", "P", "In", "In", "In", "In", "In", "In", "P", "P", "P", "P", "P", "P", "Ga", "Ga", "Ga", "Ga", "Ga", "Ga", "P", "P", "P", "P", "P", "P", "In", "In", "In", "In", "In", "In", "P", "P", "P", "P", "P", "P", "Ga", "Ga", "Ga", "Ga", "Ga", "Ga", "P", "P", "P", "P", "P", "P", "In", "In", "In", "In", "In", "In", "P", "P", "P", "P", "P", "P", "Ga", "Ga", "Ga", "Ga", "Ga", "Ga", "P", "P", "P", "P", "P", "P", "In", "In", "In", "In", "In", "In", "P", "P", "P", "P", "P", "P", "Ga", "Ga", "Ga", "Ga", "Ga", "Ga", "Ti", "P", "Ti", "Ti", "P", "P", "P", "Ti", "Ti", "Ti", "Ti", "Ti", "Ti", "Ti", "P", "Ti", "Ti", "P", "Sn", "Sn", "Sn", "Ti", "Sn", "Ti", "Ti", "Ti", "Ti", "Ti", "Ti", "Ti", "Ti", "Ti", "Sn", "Sn", "Sn", "Sn", "Sn", "Sn", "Sn", "Sn", "Ti", "Ti", "Ti", "Ti", "Ti", "Ti", "Ti", "Ti"], "cartesian_positions_angstrom": [[-7.341, 11.3, -14.638], [-4.721, 4.912, -14.614], [-9.701, 13.353, -14.374], [-4.002, 10.112, -14.618], [-8.506, 8.474, -14.532], [-1.418, 5.607, -14.393], [-3.501, 7.714, -14.501], [-10.593, 10.52, -14.401], [-2.649, 2.758, -14.286], [-0.21, 1.894, -14.048], [3.153, 3.635, -13.036], [-6.208, 6.707, -12.992], [-5.779, 9.638, -12.985], [-0.626, 3.779, -12.511], [-8.768, 13.22, -12.092], [-1.465, 7.618, -12.232], [-6.357, 12.604, -12.22], [-3.433, 5.684, -12.225], [-8.592, 10.759, -12.179], [-7.802, 8.426, -12.15], [-4.174, 7.996, -12.124], [-2.963, 3.317, -11.873], [1.477, 3.896, -11.262], [-1.901, 9.489, -10.062], [-6.048, 10.644, -10.038], [-9.966, 13.871, -9.819], [1.957, 5.946, -9.836], [-1.882, 6.293, -9.822], [-10.036, 9.815, -9.755], [-3.975, 10.031, -8.55], [-0.014, 1.927, -8.316], [-3.992, 5.984, -8.381], [-7.929, 10.053, -8.34], [-8.014, 14.005, -8.214], [0.023, 6.002, -8.214], [-7.926, 7.976, -7.117], [-7.984, 11.977, -6.962], [-4.0, 4.046, -6.984], [-4.032, 8.051, -7.14], [-0.028, -0.015, -6.952], [-0.003, 3.968, -7.006], [-5.937, 12.003, -5.73], [-10.01, 12.005, -5.69], [-2.038, 8.017, -5.738], [-5.977, 8.005, -5.739], [1.977, 3.993, -5.684], [-1.994, 3.998, -5.698], [-6.003, 10.005, -4.164], [-10.005, 10.005, -4.164], [-2.001, 6.003, -4.164], [-6.003, 6.003, -4.164], [-10.005, 14.007, -4.164], [-2.001, 2.001, -4.164], [-4.002, 10.005, -2.616], [-8.004, 10.005, -2.616], [0.0, 6.003, -2.616], [-4.002, 6.003, -2.616], [-8.004, 14.007, -2.616], [0.0, 2.001, -2.616], [-8.004, 8.004, -1.308], [-8.004, 12.006, -1.308], [-4.002, 4.002, -1.308], [-4.002, 8.004, -1.308], [0.0, 0.0, -1.308], [0.0, 4.002, -1.308], [-6.003, 12.006, 0.0], [-10.005, 12.006, 0.0], [-2.001, 8.004, 0.0], [-6.003, 8.004, 0.0], [2.001, 4.002, 0.0], [-2.001, 4.002, 0.0], [-6.003, 10.005, 1.549], [-10.005, 10.005, 1.549], [-2.001, 6.003, 1.549], [-6.003, 6.003, 1.549], [-10.005, 14.007, 1.549], [-2.001, 2.001, 1.549], [-4.002, 10.005, 3.098], [-8.004, 10.005, 3.098], [0.0, 6.003, 3.098], [-4.002, 6.003, 3.098], [-8.004, 14.007, 3.098], [0.0, 2.001, 3.098], [-8.004, 8.004, 4.406], [-8.004, 12.006, 4.406], [-4.002, 4.002, 4.406], [-4.002, 8.004, 4.406], [0.0, 0.0, 4.406], [0.0, 4.002, 4.406], [-5.991, 12.007, 5.742], [-10.01, 11.956, 5.683], [-2.001, 8.034, 5.738], [-6.001, 7.959, 5.702], [1.982, 3.992, 5.724], [-1.997, 4.064, 5.717], [1.904, 1.925, 7.215], [1.995, 6.048, 7.221], [-5.916, 9.942, 7.231], [-2.046, 10.016, 7.329], [-1.928, 6.059, 7.317], [-10.02, 10.026, 7.322], [-7.906, 9.926, 8.771], [-0.067, 1.894, 8.803], [-8.129, 13.971, 8.796], [-4.005, 6.127, 8.814], [0.085, 6.091, 8.893], [-4.029, 9.943, 8.986], [-7.25, 11.959, 9.715], [-4.746, 12.012, 9.886], [-3.365, 4.269, 10.053], [0.274, 3.938, 10.054], [3.181, 4.035, 10.171], [-3.934, 7.907, 10.384], [-8.772, 13.491, 11.302], [-9.813, 11.187, 11.402], [-7.646, 9.936, 11.63], [0.333, 6.324, 11.72], [-6.183, 7.833, 11.668], [-2.114, 6.742, 11.758], [-1.238, 1.785, 11.918], [-4.312, 10.28, 11.943], [-6.204, 12.731, 11.986], [-1.599, 4.3, 12.033], [-1.542, 9.134, 12.062], [1.582, 3.533, 12.426], [-11.616, 11.814, 12.79], [-4.184, 7.416, 13.09], [-2.997, 9.424, 13.95], [-8.228, 13.116, 14.111], [-7.16, 7.97, 13.988], [1.35, 1.67, 14.063], [-6.22, 10.887, 14.116], [-3.43, 4.409, 14.074], [-9.401, 10.19, 14.238], [-1.163, 2.177, 14.231], [0.078, 4.92, 14.253], [-1.878, 7.023, 14.221], [1.864, 3.358, 15.759], [-4.584, 9.166, 15.756], [-11.014, 11.969, 15.867], [-5.162, 6.036, 15.595], [-5.78, 12.535, 16.505], [0.286, 6.692, 16.387], [-7.798, 10.583, 16.497], [-1.713, 4.656, 16.416], [-8.442, 13.371, 16.931], [-2.584, 7.42, 16.831], [-0.868, 1.879, 16.888], [-7.054, 7.802, 16.828], [0.58, 4.426, 18.139], [-5.603, 10.374, 18.301], [-9.926, 10.769, 18.38], [-4.032, 4.911, 18.095], [1.357, 1.629, 18.65], [-4.834, 7.618, 18.596], [3.335, 3.65, 18.641], [-2.81, 9.615, 18.594], [-2.011, 3.173, 19.137], [-8.101, 8.798, 19.467], [-7.444, 12.239, 19.595], [-1.459, 6.166, 19.149]]}}], "notes_on_the_results": {"notes": ["in cell 1 the two interfaces together are rich in the semiconductor's anions, as the search could choose among a face's endings and add atoms; a real contact with fewer to draw on could have another barrier", "in its cell the two crystals have mixed, so the interface isn't abrupt: the barrier there is that of the mixed layer found, and not of the contact's own crystal and face, and the interface energy includes the heat of that reaction, as far as this thin cell and short search let it go", "the search could add or remove atoms at the chemical potentials given, as if from a reservoir, and the interface energy includes what that gained; had the two crystals been their only source, with pure elements left over or the alloy's proportions shifted, the same cells would give 0.00 J/m², or less if those elements reacted in turn", "along (001) this ordered alloy is a stack of pure planes, and the search tried only three of each face's four endings, so which parent compound's layer meets the contact, and a surplus of up to a plane, may come from that limit or from only a slight preference"]}, "run_times": ["structure search with the learned potential PET-MAD (161 atoms): 1,108 s on 16 vCPUs (AMD EPYC).", "r²SCAN relaxation in our DFT code (161 atoms): 357 s on 16 vCPUs (Intel Xeon).", "r²SCAN single point in our DFT code (161 atoms): 1,707 s on 16 vCPUs (Intel Xeon)."]}